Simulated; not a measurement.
{"reaction": "GaH2(SMe) → GaH + MeSH", "what": "Reductive elimination of H–SMe from dihydrido(methanethiolato)gallium, in the gas", "ligands": {"SMe": "methanethiolato"}, "about": "Each species is calculated as one uncharged molecule in vacuum, in its lowest form found, whatever its form in a real solid, liquid or vapour. Molecules are chosen to fill series, and some have never been made.", "series": ["Reductive elimination of H–SMe from MH2(SMe), in the gas", "Reductive elimination of H–X from GaH2X, in the gas"], "method": {"program": "The DFT code, in Gaussian basis sets, with all electrons and scalar relativity (X2C).", "structures": "Shapes, conformers and spins were searched with the learned potential OrbMol-v2. The lowest few of each spin were then relaxed in PBE0-D3(BJ), which also gave the harmonic vibrations. That used x2c-TZVPPall on C and H, and the energies' basis on other atoms.", "energies": "Single points on those structures, each with a search for lower electronic states, in x2c-TZVPPall (quadruple zeta from K on) with added diffuse functions, and with no counterpoise correction. Open shells are unrestricted, and so is a singlet where that lowers it. Each species has the spin that is lowest in ωB97M-V, which is the main method. ωB97M(2) is a double hybrid.", "CCSD(T)": "On restricted Hartree–Fock orbitals, in x2c-TZVPPall, plus MP2's change on going to x2c-QZVPPall with added diffuse functions. Hf to Hg instead have cc-pwCVTZ-PP and cc-pwCVQZ-PP, with core potentials. The valence is correlated, with any shells just under it, and the rest is frozen. It isn't extrapolated to a complete basis.", "thermal_terms": "An ideal gas at 1 bar, of rigid rotors with PBE0-D3(BJ)'s unscaled harmonic vibrations. The entropy of modes under about 100 cm⁻¹ is damped by Grimme's formula. Only one conformer counts, so entropies and free energies of floppy molecules are rough. All the methods share these terms, and the spin–orbit shift.", "charges_and_bond_orders": "Intrinsic charges and spin populations come from the DFT code's own form of intrinsic atomic orbitals, and bond orders are Wiberg–Mayer indices in similar orbitals.", "spin_orbit_coupling": "Only degenerate radicals' first-order lowering is counted, from their PBE0 orbitals, or for a free atom from the DFT code's built-in PBE atom."}, "check_against_measurements": "This reaction counts as unchecked, as the check had too few cases like it. On 16 measured enthalpies of reductive elimination (of H2, CH4, SiH4 or a halogen, mostly from groups 13 and 14), ωB97M-V is off by a mean of 11 kJ/mol (3.7%), and passes the marks that were set beforehand.", "check_of_the_search": "Of 139 random reactions that were searched again, with 2.5 times the effort and other random starts, 0 of 263 species and 2 of 32 saddles came out over 4 kJ/mol lower. The largest fall in a barrier was 41 kJ/mol (13%). The reaction enthalpies moved by a mean of 0.1 kJ/mol (0.04%). That leaves out 1 whose repeat hadn't ended.", "products_less_reactants": {"enthalpy_at_298_K_kJ_per_mol": {"ωB97M-V": 146.5, "PBE0-D3(BJ)": 159.6, "r²SCAN-D4": 173.6, "ωB97M(2)": 155.4, "CCSD(T)": 148.4}, "agreement": "The 5 values agree on its sign. They span 27 kJ/mol, or 19% of ωB97M-V's.", "its_parts_kJ_per_mol": {"ωB97M-V electronic energy": 150.9, "spin–orbit shift": 0.0, "PBE0-D3(BJ) zero-point energy": -7.6, "heating to 298 K": 3.2}, "PBE0-D3(BJ)_entropy_at_298_K_J_per_mol_K": 135, "ωB97M-V_Gibbs_energy_at_1_bar_kJ_per_mol": {"298 K": 106, "500 K": 78, "700 K": 51}, "D3(BJ)_dispersion's_part_of_PBE0's_value_kJ_per_mol": 5.4}, "barrier": {"path": "One step, in the reactant's spin, in which a hydrogen moves from the centre to the ligand, which leaves. No other mechanism was searched, and one may be faster.", "search": "It's the lowest found in 16 tries with the learned potential OrbMol-v2, refined in PBE0-D3(BJ). It was followed downhill to both sides in PBE0-D3(BJ) too.", "check_against_measurements": "This reaction counts as unchecked, as the check had too few cases like it. A check on 9 measured activation energies (of β-hydride elimination from alkyls of B, Al and Ga, and of the decay of SiH4, Si2H6 and GeH4) missed its marks, as only 5 gave a saddle in PBE0. With ωB97M-V added for such saddles, 9 of the same cases give one, and ωB97M-V is off by a mean of 10 kJ/mol (6.3%), and most on Si2H6, whose saddle lies under its products. Its changes between like molecules are 83% off, and too few are clear for a verdict.", "from_the_separate_reactants_to_the_saddle_without_tunnelling": {"enthalpy_at_298_K_kJ_per_mol": {"ωB97M-V": 227.3, "PBE0-D3(BJ)": 209.3, "r²SCAN-D4": 202.6, "ωB97M(2)": 231.6, "CCSD(T)": 220.0}, "agreement": "The 5 values agree on its sign. They span 29 kJ/mol, or 13% of ωB97M-V's.", "its_parts_kJ_per_mol": {"ωB97M-V electronic energy": 235.8, "spin–orbit shift": 0.0, "PBE0-D3(BJ) zero-point energy": -7.4, "heating to 298 K": -1.1}, "PBE0-D3(BJ)_entropy_at_298_K_J_per_mol_K": 0, "ωB97M-V_Gibbs_energy_at_1_bar_kJ_per_mol": {"298 K": 227, "500 K": 227, "700 K": 227}, "D3(BJ)_dispersion's_part_of_PBE0's_value_kJ_per_mol": -1.0}, "saddle_in_PBE0-D3(BJ)": {"imaginary_wavenumber_cm⁻¹": 948, "breaking": [{"bond": "Ga–H", "length_Å": 1.606, "order": 0.71}, {"bond": "Ga–S", "length_Å": 2.528, "order": 0.76}], "forming": [{"bond": "S–H", "length_Å": 1.856, "order": 0.25}], "moving_hydrogen's_intrinsic_charge_e": 0.03, "centre's_intrinsic_charge_e": 0.32, "atoms_Å": "Ga 0.000 0.000 0.000; H 0.800 -1.384 -0.149; H -0.361 1.449 -0.462; C 2.666 0.288 0.250; S 2.135 -0.633 -1.196; H 1.897 0.249 1.070; H 2.834 1.337 0.012; H 3.558 -0.150 0.694"}}, "rates": {"method": "Transition-state theory for this one path, with no tunnelling or recrossing. It's capped where the step or its reverse would outrun the collisions of hard spheres 5 Å across. It's the forward rate alone, in the high-pressure limit, so a small molecule at a reactor's pressure can be far slower, and a surface far faster. The rates aren't checked against measurements, and an error of 10 kJ/mol changes one 8-fold at 300 °C. The methods share their entropies, whose error can be tenfold too, and isn't in the spread.", "200 °C": {"log10_of_the_rate_per_s": {"ωB97M-V": -12.1, "PBE0-D3(BJ)": -10.1, "r²SCAN-D4": -9.4, "ωB97M(2)": -12.6, "CCSD(T)": -11.3}, "spread_across_methods_in_powers_of_ten": 3.2, "in_ωB97M-V": {"set_by": "the saddle", "ΔH_kJ_per_mol": 226, "log10_of_the_prefactor_of_exp(−ΔH/RT)_per_s": 12.9}}, "300 °C": {"log10_of_the_rate_per_s": {"ωB97M-V": -7.6, "PBE0-D3(BJ)": -6.0, "r²SCAN-D4": -5.4, "ωB97M(2)": -8.0, "CCSD(T)": -7.0}, "spread_across_methods_in_powers_of_ten": 2.6, "in_ωB97M-V": {"set_by": "the saddle", "ΔH_kJ_per_mol": 226, "log10_of_the_prefactor_of_exp(−ΔH/RT)_per_s": 12.9}}, "400 °C": {"log10_of_the_rate_per_s": {"ωB97M-V": -4.5, "PBE0-D3(BJ)": -3.1, "r²SCAN-D4": -2.6, "ωB97M(2)": -4.8, "CCSD(T)": -3.9}, "spread_across_methods_in_powers_of_ten": 2.3, "in_ωB97M-V": {"set_by": "the saddle", "ΔH_kJ_per_mol": 225, "log10_of_the_prefactor_of_exp(−ΔH/RT)_per_s": 13.0}}}, "species": [{"species": "GaH2(SMe)", "name": "dihydrido(methanethiolato)gallium", "formula": "CH5GaS", "spin": "singlet", "starts_relaxed": {"by the learned potential": 24, "by DFT, until clearly higher": 3}, "in_PBE0-D3(BJ)": {"bonds_to_the_centre": [{"ligand": "H", "count": 2, "distances_Å": {"Ga–H": 1.544}, "bond_order": 0.95, "relaxed_force_constant_N_per_m": 236, "ligand's_intrinsic_charge_e": -0.14}, {"ligand": "SMe", "count": 1, "distances_Å": {"Ga–S": 2.175}, "bond_order": 1.21, "relaxed_force_constant_N_per_m": 225, "ligand's_intrinsic_charge_e": -0.16}], "angles_degrees": {"H–Ga–H": [127], "H–Ga–S": [116, 117]}, "centre's_charge_e": {"intrinsic": 0.46, "Bader": 1.18}, "dipole_moment_D": 1.42, "highest_filled_level_eV": -7.12, "orbital_gap_eV": 5.74, "zero_point_energy_kJ_per_mol": 138.1, "entropy_at_298_K_J_per_mol_K": 318, "strongest_harmonic_infrared_bands_[cm⁻¹,km/mol]": [[591, 63], [715, 101], [739, 62], [1990, 118], [2022, 173]], "atoms_Å": "Ga 0.000 0.000 0.000; H -1.107 -1.015 -0.358; H -0.115 1.545 0.028; C 2.941 0.652 0.871; S 1.942 -0.827 0.523; H 3.303 0.601 1.896; H 2.359 1.563 0.741; H 3.792 0.670 0.191"}}, {"species": "GaH", "name": "gallium monohydride", "formula": "HGa", "spin": "singlet", "spins_tried": ["singlet", "triplet"], "starts_relaxed": {"by the learned potential": 14, "by DFT, until clearly higher": 2}, "in_PBE0-D3(BJ)": {"bonds_to_the_centre": [{"ligand": "H", "count": 1, "distances_Å": {"Ga–H": 1.674}, "bond_order": 0.96, "relaxed_force_constant_N_per_m": 145, "ligand's_intrinsic_charge_e": -0.2}], "centre's_charge_e": {"intrinsic": 0.2, "Bader": 0.51}, "dipole_moment_D": 0.47, "highest_filled_level_eV": -5.97, "orbital_gap_eV": 4.27, "zero_point_energy_kJ_per_mol": 9.4, "entropy_at_298_K_J_per_mol_K": 200, "strongest_harmonic_infrared_bands_[cm⁻¹,km/mol]": [[1572, 852]], "atoms_Å": "Ga 0.000 0.000 0.000; H -1.279 0.527 0.943"}}, {"species": "MeSH", "name": "methanethiol", "formula": "CH4S", "smiles": "CS", "spin": "singlet"}], "run_times": ["search over shapes, conformers and spins, with the learned potential OrbMol-v2, 3 runs (2 to 8 atoms): 13 to 32 s each on 4 vCPUs (AMD EPYC).", "PBE0-D3(BJ) relaxations and vibrations, in the DFT code, 3 runs (2 to 8 atoms): 22 to 151 s each on 4 vCPUs (AMD EPYC).", "single points in four functionals, with PBE0's charges and bond orders, in the DFT code, 4 runs (2 to 8 atoms): 22 to 65 s each on 4 vCPUs (AMD EPYC).", "CCSD(T) in a triple-zeta basis, and MP2 in a quadruple-zeta one, in the DFT code, 2 runs (8 atoms): 20 to 26 s each on 8 vCPUs (AMD EPYC).", "CCSD(T) in a triple-zeta basis, and MP2 in a quadruple-zeta one, in the DFT code, 2 runs (2 to 6 atoms): 5 to 13 s each on 4 vCPUs (AMD EPYC).", "search for the saddle point, with the learned potential OrbMol-v2 (8 atoms): 93 s on 4 vCPUs (AMD EPYC).", "PBE0-D3(BJ) saddle search and vibrations, in the DFT code (8 atoms): 229 s on 4 vCPUs (AMD EPYC)."]}